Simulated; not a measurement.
{"formula": "Na2In2IrO6", "space_group": "C2/m", "property": "magnetic ground state among collinear orders", "method": {"name": "r²SCAN", "program": "The DFT code, and the DFT code for spin–orbit coupling, in r²SCAN's locally collinear form", "known_error": "On insulators without a U in our tests, it told rightly whether a magnet has a net moment or is an antiferromagnet in 124 of 135, missed measured ordered moments by 0.4 μB on average, and gave an order to 9 of 22 that really have none. Its competing phases and elements may have used any of our builds. Put on one zero, their energies agreed within 0.13 meV per atom in nine of ten, but about one magnetic run in fifty ended in another state."}, "notes": ["The moments are spins alone, and a site's is that within a sphere whose radius is about 0.4 of its atom's shortest bond. That holds only a third to three quarters of a 4d or 5d ion's spin.", "A label such as O2 counts that element's sites, in the structure's order.", "The values with spin–orbit coupling rest on a further run, with no atom moved and the spins started along c. All the others leave it out.", "The ground state's two gaps alone don't show whether spin–orbit coupling has inverted the bands.", "The magnetic orders were compared without spin–orbit coupling, which is strong on Ir, and can change which is lowest."], "caution": "Some of these results are doubtful; see the notes after them.", "values": {"magnetic_order": "ferromagnetic", "kind_of_order_is_decided_in_this_method": false, "net_moment_μB_per_formula_unit": 1.0, "magnetisation_T": 0.081, "site_moments_μB": {"Ir": 0.5, "O2": 0.06}, "with_spin_orbit": {"sizes_of_spin_moments_μB": {"Ir": 0.14}, "net_spin_moment_μB_per_formula_unit": 0.28}, "without_it_on_the_same_k_points": {"sizes_of_spin_moments_μB": {"Ir": 0.51}, "net_spin_moment_μB_per_formula_unit": 1.0}, "list_of_orders": [{"order": "spins opposed in none of the Ir–Ir pairs at 5.51 Å and all at 5.70 Å", "energy_meV_per_magnetic_atom": -0.2}, {"order": "parallel spins", "energy_meV_per_magnetic_atom": 0}, {"order": "spins opposed in half of the Ir–Ir pairs at 5.51 Å and none at 5.70 Å", "energy_meV_per_magnetic_atom": 8.6}, {"order": "spins opposed in half of the Ir–Ir pairs at 5.51 Å and all at 5.70 Å", "energy_meV_per_magnetic_atom": 8.9}, {"order": "spins opposed in all of the Ir–Ir pairs at 5.51 Å and all at 5.70 Å", "energy_meV_per_magnetic_atom": 14.3}]}, "structure": {"cell": {"a": 5.622, "b": 9.478, "c": 5.701, "beta": 108.08}, "sites": [["Na", "4g", 0, 0.1612, 0], ["In", "4h", 0, 0.3376, 0.5], ["Ir", "2c", 0, 0, 0.5], ["O", "4i", 0.2451, 0, 0.2986], ["O", "8j", 0.2158, 0.1572, 0.6961]], "relaxed_in": "r²SCAN", "starting_structure": "a calculated one from the Alexandria database"}, "ground_state": {"method": "r²SCAN", "program": "The DFT code, and the DFT code for spin–orbit coupling, in r²SCAN's locally collinear form", "energy_above_hull_meV_per_atom": 74}, "notes_on_the_results": {"notes": ["By their coarse meshes of k-points, the list's energies can be several meV off.", "The magnetic order is undecided, since the lowest states are too close to rank with confidence. One of them has opposed spins and no net moment, and the values are for another.", "No state is clearly lower than this one, of those found from eight collinear starts. The list's distances and energies, per Ir, are from rougher runs with fewer k-points, on the structure relaxed from parallel spins. With the full k-points, and relaxed only where that promised a gain, the best other state lies 0.2 meV per Ir lower. That is so slight that parallel spins are shown by convention. The list leaves out further states, from +9.3 up.", "Without a U, the gap in r²SCAN of a compound with moments on an open d shell can be several times too narrow.", "The two runs' gaps are 0.38 eV with the coupling and 0.10 eV without it. The gap with the coupling is given as it stands, so its difference from the ground state's own gap includes the change of PAW data. The spins' common axis was held where it started, and another may be lower in energy.", "With spin–orbit coupling, Ir's spin density can point many ways within each atom, and r²SCAN has no unique form for that. The run with it takes the locally collinear form, which follows the spin's direction at each point. The gap and Ir's spin can depend strongly on that choice, and on the code. The projected form, which is the DFT code's default and takes only the spin along one axis, tends to give narrower gaps, and the multicollinear form wider ones. None is known to be the most accurate.", "The integral of the spin density's size, whatever its direction, is 1.00 μB per formula unit with the coupling and 1.08 without it."]}}